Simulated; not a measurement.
{"fragment": "RuF5", "formula": "RuF5", "covered_by": "CO*, 8 in the cell, or 7.9 a nm²", "face": "Ru(0001)", "about": "Part of a network of reactions for the thermal atomic layer deposition of Ru on itself. The slab was cut from the crystal at rev-vdW-DF2's lattice (a = 2.711, c = 4.276 Å), and is 6.4 Å thick, with its lowest 50% of atoms held. In rev-vdW-DF2's tests of this slab with Cl, CO and an adatom, a finer k-mesh than the energies' moved an energy of adsorption by up to 0.01 eV (0.5%), a wider cell (where the site was the same) by 0.01 eV (0.6%), and more held layers by 0.07 eV (3.3%), where the percentages are of those energies' mean size.", "method": "Plane-wave PAW DFT in our DFT code. rev-vdW-DF2 made the structures and vibrations, from starts that learned potentials proposed, and r²SCAN+rVV10, optB88-vdW and RPBE are single points on those structures. optB88-vdW is close kin to rev-vdW-DF2, so their agreement shows little. RPBE has no dispersion, so it binds large fragments too weakly, to the slab and to each other. A star marks what is adsorbed. Energies are electronic, with no zero-point energy unless they say so. PET-MAD ran with D3 dispersion. The slab is Ru64, with its lowest 32 atoms held, in a cell of 1.02 nm² by 22.5 Å, with a dipole correction. Its k-mesh is 2×2 shifted for structures and 3×3 shifted for energies, which are extrapolated from a Gaussian smearing of 0.2 eV. Each energy had a search for lower electronic states. rev-vdW-DF2's also tested for a magnet, and the other methods have spin only where it found one. In a bond or a structure the slab's atoms are marked (s) and the layer's (l), and z is from the slab's highest atom under the layer alone. Atoms count as bonded within 1.22 times the sum of their covalent radii plus 0.1 Å, and hollows of different stacking aren't told apart. Wavenumbers are with the slab held still, so by the reduced mass the stretch of a bond to one of its atoms is too low, by up to about half where that atom is much the lighter. The layer is held still too, so the stretch of a heavy atom's bond to one of its light atoms can be several times too low. The layer's copies are spectators, and whatever the equation names is added to them. Every structure has that same count, which stay whole on the slab but are arranged anew, and its energy is taken against the layer alone, as its own search arranged it, which needn't be the lowest way. What is added can squeeze the spectators into the rest of a small cell, which can cost more than on a wide face at this coverage. Only a metal atom that is added, bare or in a complex, may bond to spectators, and not if one of its ligands is their like. Any other bond to one counts as another species, and so as another step. Whether such a layer would form, or last at a process's temperature, isn't tested here.", "the_layer_alone_in_rev-vdW-DF2": {"copies_by_their_bonds": {"C to 1 Ru": 8}}, "known_errors": ["Against 9 binding energies of H, O and small molecules on Ru, Rh and Ir, derived from measurements, the mean absolute error was 0.33 eV (29% of the mean size) in rev-vdW-DF2, 0.49 (43%) in r²SCAN+rVV10, 0.33 (29%) in optB88-vdW and 0.29 (25%) in RPBE. In rev-vdW-DF2, all of them were too strong. RPBE's error is mostly that of NH₃ and two alkanes, which it binds too weakly or not at all. In rev-vdW-DF2, 7 differences between them of over 0.2 eV (0.61 on average) were 25% off, and 100% had the right sign. So rev-vdW-DF2 missed our pass mark (0.2 eV and 25%, with differences under 50% off and 85% right in sign). Trends between faces are barely tested. No measured case had a halogen, a precursor or a large ligand, or was on Mo or a compound.", "In all 26 whole reactions that were checked against tabulated enthalpies (of metal halides, carbonyls and RuO₄), all four methods put the way from the gaseous precursor to the film too far uphill, by a mean 1.6 to 1.9 eV a molecule (47% to 57% of the mean size). Their spread doesn't show this error, and how it's shared among the steps is unknown.", "That check is of clean faces. Among spectators only two values were checked, water's binding among O on Ru and CO's barrier to burning among O on Rh (with 0.44 of a layer, against the measured 0.5), and the mean absolute error was 0.18 eV (20% of the mean size) in rev-vdW-DF2, 0.33 (37%) in r²SCAN+rVV10, 0.18 (21%) in optB88-vdW and 0.27 (30%) in RPBE. These are too few for a pass.", "A lower arrangement may exist. A fragment that is no step's reactant has seldom had such a start.", "Of 161 random states and tops on covered faces, a search twice as long from another seed found one lower by over 0.1 eV for 29 (18%), by 1.12 eV at most, and only a higher one for 25. It found one for 1 of the 2 that had none.", "In 14 random cases with no spin in the narrower cells, VASP's r²SCAN+rVV10 gave the saddles' heights over their two ends within 0.008 eV of this program's on average (1.0% of their mean size), and 0.04 eV at worst."], "search": "The learned potential PET-MAD relaxed 56 starts, and then 32 changes to the lowest. The starts brought the free molecule down onto the layer or into a hole in it, or took its poses from the clean face, so a lower form may lie behind a barrier. Some were set aside, as it broke up (2 starts). Another learned potential relaxed the lowest again. DFT relaxed 5 of the proposed structures.", "reaction": "RuF5(g) → RuF5*", "its_energy_eV": {"covered": {"rev-vdW-DF2": -3.58, "r²SCAN+rVV10": -3.97, "optB88-vdW": -3.53, "RPBE": -0.72, "range": "3.25 eV, 110% of their mean size (0.44 eV without RPBE)", "signs": "agree"}, "clean": {"rev-vdW-DF2": -4.43, "r²SCAN+rVV10": -4.91, "optB88-vdW": -4.51, "RPBE": -2.82}}, "rise_from_the_clean_face_eV": {"rev-vdW-DF2": 0.85, "r²SCAN+rVV10": 0.95, "optB88-vdW": 0.98, "RPBE": 2.1, "range": "1.25 eV, 102% of their mean size (0.13 eV without RPBE)", "signs": "agree"}, "entrance": "PET-MAD pressed the molecule through the layer onto the slab and lifted it off in several ways, and DFT relaxed only the highest point of the lowest one or two, with the height of its centre held and springs that keep its bonds from stretching far, which can raise it. A point whose layer then moved by over 0.8 Å is passed over, so the easiest way in may be lower. It lay 3.9 Å from the slab, and at -0.31 eV against the free molecule in rev-vdW-DF2. So no clear barrier over the gas was seen, but the potential may hide one further in.", "in_rev-vdW-DF2": {"bonded": "Ru to 3 Ru; F to 1 Ru (×4)", "bonded_on_the_clean_face": "Ru to 3 Ru; F to 1 Ru (×4)", "bonds_to_the_slab_Å": {"Ru1–Ru(s)": [2.53, 2.56, 2.83], "F3–Ru(s)": [2.12], "F4–Ru(s)": [2.11], "F5–Ru(s)": [2.14], "F6–Ru(s)": [2.15]}, "own_bonds_Å": {"Ru1–F2": 1.88, "Ru1–F3": 2.05, "Ru1–F4": 2.0, "Ru1–F5": 1.99, "Ru1–F6": 2.02}, "bader_charge_e": -1.4, "bader_charges_e": {"Ru1": 1.46, "F2": -0.5, "F3": -0.61, "F4": -0.58, "F5": -0.59, "F6": -0.59}, "work_function_eV": {"the_layer_alone": 6.34, "with_it": 7.12}, "wavenumbers_cm-1": "78 84 133 157 172 186 186 228 254 285 310 322 355 424 450 488 493 615", "to_the_nearest_spectators_Å": ["F5–C(l) 2.72", "F3–C(l) 2.76", "F5–C(l) 2.77"], "structure_Å": "Ru1 0.00 0.00 1.97; F2 0.13 0.14 3.84; F3 1.78 1.02 1.97; F4 -1.73 -0.99 2.05; F5 1.17 -1.61 2.02; F6 -1.06 1.72 1.92; Ru(s) -1.68 -1.03 -0.06; Ru(s) 1.10 -1.10 -0.06; Ru(s) -0.35 1.43 -0.09; Ru(s) 2.34 1.31 -0.06; C(l) 3.79 -0.94 1.86; C(l) 1.16 3.70 1.87; C(l) -0.74 -3.61 1.80"}, "run_times": ["a search for a fragment's layers with the learned potential PET-MAD (104 atoms): 2,716 s on 16 vCPUs (AMD EPYC).", "anneals by molecular dynamics, and relaxations with a learned potential, and not DFT (80 atoms): 136 s on one shared H100.", "relaxations with a learned potential, and not DFT, 2 runs (80 to 86 atoms): 2 s each on one shared H100.", "rev-vdW-DF2 relaxation of a slab in our DFT code, 9 runs (80 to 86 atoms): 74 to 244 s each on 16 vCPUs (AMD EPYC, Intel Xeon).", "rev-vdW-DF2 single point on a slab in our DFT code, with a search for lower electronic states, 6 runs (80 to 86 atoms): 24 to 798 s each on 16 vCPUs (AMD EPYC, Intel Xeon).", "a search for a fragment's poses with the learned potential PET-MAD (70 atoms): 633 s on 16 vCPUs (AMD EPYC).", "a search for a fragment's poses among spectators with the learned potential PET-MAD (86 atoms): 1,562 s on 16 vCPUs (Intel Xeon).", "r²SCAN+rVV10 single point on a slab in our DFT code, with a search for lower electronic states, 4 runs (80 to 86 atoms): 116 to 1,412 s each on 16 vCPUs (AMD EPYC, Intel Xeon).", "optB88-vdW single point on a slab in our DFT code, with a search for lower electronic states, 4 runs (80 to 86 atoms): 41 to 316 s each on 16 vCPUs (AMD EPYC, Intel Xeon).", "RPBE single point on a slab in our DFT code, with a search for lower electronic states, 4 runs (80 to 86 atoms): 36 to 474 s each on 16 vCPUs (AMD EPYC, Intel Xeon).", "rev-vdW-DF2 force constants of an adsorbate by finite differences in our DFT code (86 atoms): 677 s on 16 vCPUs (Intel Xeon).", "rev-vdW-DF2 relaxation with a molecule's height held in our DFT code, with the learned potential PET-MAD choosing the steps, 2 runs (86 atoms): 1,025 to 1,210 s each on 16 vCPUs (Intel Xeon)."]}